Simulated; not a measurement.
{"formula": "Ti4Se5S", "space_group": "C2/m", "property": "Bader charges", "method": {"name": "r²SCAN, with Bader's analysis of the density", "program": "our DFT code", "known_error": "In our tests on over 100 crystals, our DFT code's and VASP's mean charges of an element differed by 0.01 e in the median, and by about 0.3 e at most, in perchlorates, where our DFT code's match a calculation with all the electrons."}, "notes": ["Sites are numbered by element in the order of the structure's list, and are given only where an element's atoms differ by 0.05 e or more.", "A Bader charge is not an oxidation state: in a salt it's usually smaller, and in an alloy it also counts how the atoms share the space.", "Our own script averages the atoms' charges, and gives any maximum of the density on a bond between two like atoms of a non-metal or metalloid to those atoms.", "Electrons between the atoms, as in an electride, count as an atom's unless the density has a maximum there."], "structure": {"cell": {"a": 15.746, "b": 3.55, "c": 7.215, "beta": 102.02}, "sites": [["Ti", "4i", 0.1538, 0, 0.5762], ["Ti", "4i", 0.5001, 0, 0.7291], ["Se", "2a", 0, 0, 0], ["Se", "4i", 0.3292, 0, 0.6724], ["Se", "4i", 0.3362, 0, 0.1695], ["S", "2c", 0, 0, 0.5]], "relaxed_in": "r²SCAN", "starting_structure": "a calculated one from the Alexandria database"}, "values": {"mean_charges_e": {"Ti": 1.61, "Se": -0.96, "S": -1.66}, "charges_of_unlike_sites_e": {"Ti1": 1.63, "Ti2": 1.58, "Se1": -1.01, "Se2": -1.01, "Se3": -0.88}, "mean_basin_volumes_Å3": {"Ti": 9.9, "Se": 27.5, "S": 20.4}}, "ground_state": {"method": "r²SCAN", "program": "our DFT code", "energy_above_hull_meV_per_atom": 95, "magnetic_order": "none"}, "run_times": {"this_property": ["Our DFT code, r²SCAN single point with Bader charges (10 atoms, 540 k-points): 16 s on 16 vCPUs (AMD EPYC)."]}}